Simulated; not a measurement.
{"formula": "CrN", "space_group": "I4_1md", "property": "magnetocrystalline anisotropy and orbital moments", "method": {"name": "r²SCAN with spin–orbit coupling, in the projected form, by second variation, summed by tetrahedra, without the spins' canting", "program": "dft", "known_error": "On 20 ferromagnetic metals in our tests, given their measured structures and orders, it had the measured easy direction for 16 and the anisotropy constant within a factor of two for 10, but another order can reverse its sign. r²SCAN has no unique form for spins that can tilt. On 60 random magnets with small cells, in the DFT code but with smearing, older PAW data and coarser k-meshes, the spin–orbit part in its multicollinear form, which we trust less, differed from the projected form's by a median of 21%, and had the other sign for 6."}, "notes": ["The anisotropy is for 0 K, and includes the dipolar energy. We haven't tested the orbital moments against measurements.", "The remaining notes are on the crystal's structure and ground state.", "r²SCAN can give a metal moments that are too large, or that the real one lacks, and can choose the wrong order."], "caution": "The crystal's structure or ground state is in some doubt; see the notes after the results.", "values": {"anisotropy_constant_MJ_per_m3": 0.003, "anisotropy_energy_meV_per_magnetic_atom": 0.0003, "easy_axis": "a", "hard_axis": "[0 1 −0.03]", "direction_is_clear_of_the_k_point_error": false, "orbital_moments_μB": {"spins along a": {"Cr": -0.009}, "spins along [0 0.38 1]": {"Cr": -0.013}}}, "structure": {"cell": {"a": 2.665, "c": 9.294}, "sites": [["Cr", "4a", 0, 0, 0], ["N", "4a", 0, 0, 0.4164]], "relaxed_in": "r²SCAN", "starting_structure": "a calculated one from the Alexandria database"}, "ground_state": {"method": "r²SCAN", "program": "dft", "energy_above_hull_meV_per_atom": 360, "magnetic_order": "antiferromagnetic"}, "notes_on_the_results": {"notes": ["In the calculated order, spins are opposed in 5/8 of the Cr–Cr pairs at 2.67 Å and in half at 3.78 Å. The real crystal's pattern can be another.", "Spin–orbit coupling is added to the collinear state by second variation. In r²SCAN the spin moments within atomic spheres are Cr ±1.47 and ±1.36; N ±0.06 and 0.00 μB.", "The easiest direction comes out as a. Spins along [0 0.38 1] cost 0.0003 meV per magnetic atom more, and along [0 1 −0.03], the hardest, 0.0087. The barrier between the first two is K = 0.0030 MJ/m³, to within about 0.0130 from the k-points and how they are summed. K is too near its error, so which direction is easier isn't settled. The order has less symmetry than the crystal, and this is for the domain whose spins are reversed by the shortest step along b and kept by that along a.", "In meV per magnetic atom, the energy along [0 0.38 1] less that along a is made of −0.0243 from spin–orbit coupling in second variation with smearing, +0.0015 from removing the smearing and +0.0231 from the dipolar fields between the atoms (without a sample's shape). Half the change in each element's spin–orbit energy is Cr −0.0243, N +0.0000. That splits what two elements cause together equally between them, and would add up to the first part if second order were exact.", "Orbital moments are means over a site's atoms, projected on orthogonalised (Löwdin) atomic orbitals, in second variation, and positive where parallel to the atom's spin.", "The dipolar part is summed over the spin density of the run without spin–orbit coupling. It leaves out each atom's field on itself, taking an atom to be all the points that lie nearest to it. With touching spheres as the atoms, it would be +0.0217 meV per magnetic atom, in place of +0.0231.", "In its projected form, r²SCAN sees the spin density only along the direction that is being tested, so a tilt of the spins away from that direction has no exchange field. Symmetry lets the spins cant when they lie along some of these directions. The projected form leaves out the energy of that canting, which can exceed the whole anisotropy, and reverse its sign.", "The finest k-mesh has 4,480 points. The directions' energies are summed on it by tetrahedra, which have no smearing but converge more slowly with the k-mesh. The density, the spin and orbital moments and the elements' shares have a Gaussian smearing of 0.1 eV. The PAW data and the cutoff, of 561 eV, are the defaults of the DFT code.", "The remaining notes are on the crystal's structure and ground state.", "The crystal lies 360 meV per atom above another structure of this formula, a measured one (COD 9016422) in space group Fm-3m.", "In its magnetic order, a distortion strains the crystal by up to 1.1% and shifts atoms by up to 0.04 Å, which is averaged out in the structure that is given."]}, "run_times": {"this_property": ["r²SCAN single point (8 atoms, 560 k-points, spin-polarised): 18 s on 4 vCPUs (Intel Xeon).", "NumPy and SciPy, dipolar sum over the spin density: 2 s on 4 vCPUs (Intel Xeon).", "r²SCAN single point with force-theorem magnetic anisotropy, continued from the converged state (8 atoms, 560 k-points, 4,480-point k-mesh for the non-self-consistent bands, spin-polarised): 5.0 min on 4 vCPUs (Intel Xeon).", "Together these used 22 vCPU-minutes."]}}